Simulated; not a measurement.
{"series": "Ions by the loss of H from TiH3X, in the gas", "what_changes": "the ligand X", "about": "These values are gathered from the members' own records, and the series may have further members that aren't given here. A pair of members is compared in the methods that have both. The methods disagree on it if two put it in opposite orders, each by more than any stated margin, and it's otherwise too close to tell if one is within that margin. Signs are counted likewise. A percentage is null where the mean size is within the margin. Agreement between methods doesn't show that they're right.", "quantities": [{"quantity": "the threshold at 0 K of dissociative attachment, with the electron on what is lost, in eV", "methods_and_checks": ["A threshold is the least energy that an electron has to bring for the parts at rest, with no barrier or resonance calculated, and a negative one means that the step gives out energy. Single points in PySCF, in a triple-zeta basis with diffuse functions (quadruple zeta for CCSD(T)), on ωB97X-D3(BJ) structures, with a shared spin–orbit shift and, unless the value is vertical, zero-point energy. A member may never have been made. Each ion has the lowest form that any start reached. Other isomers weren't searched for, and may lie lower. Thresholds of attachment aren't checked against measurements."], "members": [{"member": "e⁻ + TiCpH3 → TiCpH2 + H⁻ (X = Cp)", "ωB97M-V": 1.52, "PBE0-D3(BJ)": 1.66, "r²SCAN-D4": 1.81, "B2GP-PLYP-D3(BJ)": 1.89, "CCSD(T)": 1.76}, {"member": "e⁻ + Ti(MeCp)H3 → Ti(MeCp)H2 + H⁻ (X = MeCp, methylcyclopentadienyl)", "ωB97M-V": 1.55, "PBE0-D3(BJ)": 1.7, "r²SCAN-D4": 1.84, "B2GP-PLYP-D3(BJ)": 1.93, "CCSD(T)": 1.79}, {"member": "e⁻ + Ti(C5Me5)H3 → Ti(C5Me5)H2 + H⁻ (X = C5Me5, pentamethylcyclopentadienyl)", "ωB97M-V": 1.61, "PBE0-D3(BJ)": 1.74, "r²SCAN-D4": 1.88, "B2GP-PLYP-D3(BJ)": 2.0}, {"member": "e⁻ + TiH4 → TiH3 + H⁻ (X = H)", "ωB97M-V": 1.49, "PBE0-D3(BJ)": 1.61, "r²SCAN-D4": 1.76, "B2GP-PLYP-D3(BJ)": 1.76, "CCSD(T)": 1.66}, {"member": "e⁻ + TiH3Cl → TiH2Cl + H⁻ (X = Cl)", "ωB97M-V": 1.44, "PBE0-D3(BJ)": 1.58, "r²SCAN-D4": 1.74, "B2GP-PLYP-D3(BJ)": 1.74, "CCSD(T)": 1.64}, {"member": "e⁻ + TiH3(SH) → TiH2(SH) + H⁻ (X = SH, sulfanyl)", "ωB97M-V": 1.47, "PBE0-D3(BJ)": 1.6, "r²SCAN-D4": 1.75, "B2GP-PLYP-D3(BJ)": 1.8, "CCSD(T)": 1.69}], "agreement": {"margin": 0.05, "all methods": {"on_each_member's_sign": {"agree": 6, "disagree": 0}, "on_each_pair's_order": {"agree": 8, "disagree": 0, "too_close_to_tell": 7}}, "PBE0-D3(BJ) against ωB97M-V": {"on_each_member's_sign": {"agree": 6, "disagree": 0}, "on_each_pair's_order": {"agree": 8, "disagree": 0, "too_close_to_tell": 7}, "mean_difference": 0.135, "mean_absolute_difference_as_percent_of_the_mean_size": 8.9, "mean_absolute_difference_in_changes_between_members_as_percent_of_their_mean_size": 17.0}, "r²SCAN-D4 against ωB97M-V": {"on_each_member's_sign": {"agree": 6, "disagree": 0}, "on_each_pair's_order": {"agree": 8, "disagree": 0, "too_close_to_tell": 7}, "mean_difference": 0.283, "mean_absolute_difference_as_percent_of_the_mean_size": 18.7, "mean_absolute_difference_in_changes_between_members_as_percent_of_their_mean_size": 19.6}, "B2GP-PLYP-D3(BJ) against ωB97M-V": {"on_each_member's_sign": {"agree": 6, "disagree": 0}, "on_each_pair's_order": {"agree": 9, "disagree": 0, "too_close_to_tell": 6}, "mean_difference": 0.34, "mean_absolute_difference_as_percent_of_the_mean_size": 22.5, "mean_absolute_difference_in_changes_between_members_as_percent_of_their_mean_size": 78.6}, "CCSD(T) against ωB97M-V": {"on_each_member's_sign": {"agree": 5, "disagree": 0}, "on_each_pair's_order": {"agree": 4, "disagree": 0, "too_close_to_tell": 6}, "mean_difference": 0.214, "mean_absolute_difference_as_percent_of_the_mean_size": 14.3, "mean_absolute_difference_in_changes_between_members_as_percent_of_their_mean_size": 66.7}}}, {"quantity": "the threshold at 0 K of dissociative ionisation, in eV", "methods_and_checks": ["A threshold is the least energy that an electron has to bring for the parts at rest, with no barrier or resonance calculated, and a negative one means that the step gives out energy. Single points in PySCF, in a triple-zeta basis with diffuse functions (quadruple zeta for CCSD(T)), on ωB97X-D3(BJ) structures, with a shared spin–orbit shift and, unless the value is vertical, zero-point energy. A member may never have been made. Each ion has the lowest form that any start reached. Other isomers weren't searched for, and may lie lower. The check that follows covers only the members that are marked as within it. On 16 measured thresholds of dissociative ionisation (of halomethanes, three hydrides and three carbonyls), ωB97M-V is off by a mean of 0.25 eV (2.1%), which passes the limit of 3% that was set beforehand, as do its trends."], "members": [{"member": "e⁻ + TiCpH3 → TiCpH2⁺ (rearranged) + H + 2 e⁻ (X = Cp)", "note": "TiCpH2⁺ has 1 new H–H contact at a bonding distance (0.78 Å). So this value isn't comparable with an intact ion's.", "ωB97M-V": 8.64, "PBE0-D3(BJ)": 8.49, "r²SCAN-D4": 8.81, "B2GP-PLYP-D3(BJ)": 8.73, "CCSD(T)": 8.99}, {"member": "e⁻ + Ti(MeCp)H3 → Ti(MeCp)H2⁺ (rearranged) + H + 2 e⁻ (X = MeCp, methylcyclopentadienyl)", "note": "Ti(MeCp)H2⁺ has 1 new H–H contact at a bonding distance (0.78 Å). So this value isn't comparable with an intact ion's. ωB97M-V is 0.35 eV from CCSD(T) for this value, so the main value is unsure.", "ωB97M-V": 8.62, "PBE0-D3(BJ)": 8.46, "r²SCAN-D4": 8.76, "B2GP-PLYP-D3(BJ)": 8.73, "CCSD(T)": 8.98}, {"member": "e⁻ + Ti(C5Me5)H3 → Ti(C5Me5)H2⁺ + H + 2 e⁻ (X = C5Me5, pentamethylcyclopentadienyl)", "ωB97M-V": 8.95, "PBE0-D3(BJ)": 8.73, "r²SCAN-D4": 8.8, "B2GP-PLYP-D3(BJ)": 8.8}, {"member": "e⁻ + TiH4 → TiH3⁺ (rearranged) + H + 2 e⁻ (X = H)", "note": "TiH3⁺ has 1 new H–H contact at a bonding distance (0.77 Å). So this value isn't comparable with an intact ion's.", "ωB97M-V": 9.32, "PBE0-D3(BJ)": 9.24, "r²SCAN-D4": 9.64, "B2GP-PLYP-D3(BJ)": 9.27, "CCSD(T)": 9.62}, {"member": "e⁻ + TiH3Cl → TiH2Cl⁺ (rearranged) + H + 2 e⁻ (X = Cl)", "note": "TiH2Cl⁺ has 1 new H–H contact at a bonding distance (0.77 Å). So this value isn't comparable with an intact ion's.", "ωB97M-V": 9.61, "PBE0-D3(BJ)": 9.54, "r²SCAN-D4": 9.93, "B2GP-PLYP-D3(BJ)": 9.62, "CCSD(T)": 9.96}, {"member": "e⁻ + TiH3(SH) → TiH2(SH)⁺ (rearranged) + H + 2 e⁻ (X = SH, sulfanyl)", "note": "TiH2(SH)⁺ has 1 new H–H contact at a bonding distance (0.77 Å). So this value isn't comparable with an intact ion's. ωB97M-V is 0.35 eV from CCSD(T) for this value, so the main value is unsure.", "ωB97M-V": 9.37, "PBE0-D3(BJ)": 9.26, "r²SCAN-D4": 9.64, "B2GP-PLYP-D3(BJ)": 9.4, "CCSD(T)": 9.72}], "agreement": {"margin": 0.05, "all methods": {"on_each_member's_sign": {"agree": 6, "disagree": 0}, "on_each_pair's_order": {"agree": 11, "disagree": 0, "too_close_to_tell": 4}}, "PBE0-D3(BJ) against ωB97M-V": {"on_each_member's_sign": {"agree": 6, "disagree": 0}, "on_each_pair's_order": {"agree": 13, "disagree": 0, "too_close_to_tell": 2}, "mean_difference": -0.132, "mean_absolute_difference_as_percent_of_the_mean_size": 1.4, "mean_absolute_difference_in_changes_between_members_as_percent_of_their_mean_size": 13.7}, "r²SCAN-D4 against ωB97M-V": {"on_each_member's_sign": {"agree": 6, "disagree": 0}, "on_each_pair's_order": {"agree": 11, "disagree": 0, "too_close_to_tell": 4}, "mean_difference": 0.178, "mean_absolute_difference_as_percent_of_the_mean_size": 2.5, "mean_absolute_difference_in_changes_between_members_as_percent_of_their_mean_size": 39.8}, "B2GP-PLYP-D3(BJ) against ωB97M-V": {"on_each_member's_sign": {"agree": 6, "disagree": 0}, "on_each_pair's_order": {"agree": 13, "disagree": 0, "too_close_to_tell": 2}, "mean_difference": 0.00667, "mean_absolute_difference_as_percent_of_the_mean_size": 0.8, "mean_absolute_difference_in_changes_between_members_as_percent_of_their_mean_size": 23.2}, "CCSD(T) against ωB97M-V": {"on_each_member's_sign": {"agree": 5, "disagree": 0}, "on_each_pair's_order": {"agree": 8, "disagree": 0, "too_close_to_tell": 2}, "mean_difference": 0.342, "mean_absolute_difference_as_percent_of_the_mean_size": 3.8, "mean_absolute_difference_in_changes_between_members_as_percent_of_their_mean_size": 4.4}}}, {"quantity": "the threshold at 0 K of dissociative attachment, with the electron on what remains, in eV", "methods_and_checks": ["A threshold is the least energy that an electron has to bring for the parts at rest, with no barrier or resonance calculated, and a negative one means that the step gives out energy. Single points in PySCF, in a triple-zeta basis with diffuse functions (quadruple zeta for CCSD(T)), on ωB97X-D3(BJ) structures, with a shared spin–orbit shift and, unless the value is vertical, zero-point energy. A member may never have been made. Each ion has the lowest form that any start reached. Other isomers weren't searched for, and may lie lower. Thresholds of attachment aren't checked against measurements."], "members": [{"member": "e⁻ + TiCpH3 → TiCpH2⁻ + H (X = Cp)", "ωB97M-V": 1.3, "PBE0-D3(BJ)": 1.29, "r²SCAN-D4": 1.5, "B2GP-PLYP-D3(BJ)": 1.59, "CCSD(T)": 1.65}, {"member": "e⁻ + Ti(MeCp)H3 → Ti(MeCp)H2⁻ + H (X = MeCp, methylcyclopentadienyl)", "note": "ωB97M-V is 0.35 eV from CCSD(T) for this value, so the main value is unsure.", "ωB97M-V": 1.36, "PBE0-D3(BJ)": 1.37, "r²SCAN-D4": 1.57, "B2GP-PLYP-D3(BJ)": 1.67, "CCSD(T)": 1.71}, {"member": "e⁻ + Ti(C5Me5)H3 → Ti(C5Me5)H2⁻ + H (X = C5Me5, pentamethylcyclopentadienyl)", "ωB97M-V": 1.55, "PBE0-D3(BJ)": 1.54, "r²SCAN-D4": 1.76, "B2GP-PLYP-D3(BJ)": 1.9}, {"member": "e⁻ + TiH4 → TiH3⁻ + H (X = H)", "ωB97M-V": 1.05, "PBE0-D3(BJ)": 1.01, "r²SCAN-D4": 1.29, "B2GP-PLYP-D3(BJ)": 1.18, "CCSD(T)": 1.27}, {"member": "e⁻ + TiH3Cl → TiH2Cl⁻ + H (X = Cl)", "ωB97M-V": 0.6, "PBE0-D3(BJ)": 0.6, "r²SCAN-D4": 0.92, "B2GP-PLYP-D3(BJ)": 0.78, "CCSD(T)": 0.9}, {"member": "e⁻ + TiH3(SH) → TiH2(SH)⁻ + H (X = SH, sulfanyl)", "ωB97M-V": 0.72, "PBE0-D3(BJ)": 0.74, "r²SCAN-D4": 1.07, "B2GP-PLYP-D3(BJ)": 0.95, "CCSD(T)": 1.03}], "agreement": {"margin": 0.05, "all methods": {"on_each_member's_sign": {"agree": 6, "disagree": 0}, "on_each_pair's_order": {"agree": 15, "disagree": 0}}, "PBE0-D3(BJ) against ωB97M-V": {"on_each_member's_sign": {"agree": 6, "disagree": 0}, "on_each_pair's_order": {"agree": 15, "disagree": 0}, "mean_difference": -0.005, "mean_absolute_difference_as_percent_of_the_mean_size": 1.4, "mean_absolute_difference_in_changes_between_members_as_percent_of_their_mean_size": 5.3}, "r²SCAN-D4 against ωB97M-V": {"on_each_member's_sign": {"agree": 6, "disagree": 0}, "on_each_pair's_order": {"agree": 15, "disagree": 0}, "mean_difference": 0.255, "mean_absolute_difference_as_percent_of_the_mean_size": 23.3, "mean_absolute_difference_in_changes_between_members_as_percent_of_their_mean_size": 16.0}, "B2GP-PLYP-D3(BJ) against ωB97M-V": {"on_each_member's_sign": {"agree": 6, "disagree": 0}, "on_each_pair's_order": {"agree": 15, "disagree": 0}, "mean_difference": 0.248, "mean_absolute_difference_as_percent_of_the_mean_size": 22.6, "mean_absolute_difference_in_changes_between_members_as_percent_of_their_mean_size": 22.4}, "CCSD(T) against ωB97M-V": {"on_each_member's_sign": {"agree": 5, "disagree": 0}, "on_each_pair's_order": {"agree": 10, "disagree": 0}, "mean_difference": 0.306, "mean_absolute_difference_as_percent_of_the_mean_size": 30.4, "mean_absolute_difference_in_changes_between_members_as_percent_of_their_mean_size": 14.8}}}]}